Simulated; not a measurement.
{"series": "Knocking atoms off bare MgO(100), then modified (O replaced by 2 F: 1 in the cell, or 0.7 per nm²), along the normal", "what_changes": "the kicked atoms", "about": "These values are gathered from the members' own records, and the series may have further members that aren't given here. A pair of members is compared in the methods that have both. The methods disagree on it if two put it in opposite orders, each by more than any stated margin, and it's otherwise too close to tell if one is within that margin. Signs are counted likewise. A percentage is null where the mean size is within the margin. Agreement between methods doesn't show that they're right.", "quantities": [{"quantity": "the least kick that takes it off, in eV", "methods_and_checks": ["Molecular dynamics in r²SCAN in VASP, on few k-points, with each threshold found to within 3%. Where surfaces are compared, each has one site, chosen for its few bonds to the host, and beside a foreign atom if any is. It needn't be the easiest site. A group's atoms all get the same velocity, and the threshold for a recoil of just one of them could be quite different. A sample was searched again in other functionals. Three thresholds in r²SCAN were checked against electron-beam damage. A threshold's largest part is the energy to free an atom, which was checked by 24 elements' cohesive energies, without zero-point or spin–orbit terms. In r²SCAN those are a mean of 0.36 eV (6%) off, and the differences between elements 0.51 eV (25%), of which 94% have the right sign. The three thresholds meet the marks that were set beforehand, and those differences miss theirs, of 20%. Neither check has a surface of this sort, so it's unchecked."], "members": [{"member": "F from atom 95, with 2 bonds to Mg", "note": "Its own record lists doubts.", "r²SCAN": 7.11}, {"member": "F from atom 96, with 5 bonds to Mg", "note": "After a weaker kick it comes back while moving fast sideways, and might then bounce off.", "r²SCAN": 14.6}, {"member": "Mg from atom 68, with 6 bonds to F and O", "note": "MgF leaves. Its own record lists doubts.", "r²SCAN": 11.6}, {"member": "Mg from atom 72, with 5 bonds to F and O", "r²SCAN": 13.1}, {"member": "MgF from atom 68, with 6 bonds to F, Mg and O", "r²SCAN": 11.4}, {"member": "MgF₂ from atom 68, with 9 bonds to Mg and O", "note": "Its own record lists doubts.", "r²SCAN": 11.4}]}, {"quantity": "the frozen removal energy, in eV", "methods_and_checks": ["In VASP, on few k-points. The energy to take the kicked atoms far away with every atom frozen, theirs and the slab's, as single points on the r²SCAN structure. The slab and the free atoms are each neutral, and each the lowest that a few starting spins led to. The other methods start from r²SCAN's electronic states, and only rVV10 has long-range dispersion. Nothing relaxes, so it's more than a desorption energy. It can't be measured."], "members": [{"member": "F from atom 95, with 2 bonds to Mg", "note": "Its own record lists doubts.", "r²SCAN": 6.91, "r²SCAN+rVV10": 6.93, "PBEsol": 7.02, "RPBE": 6.53, "HSE06": 6.7}, {"member": "F from atom 96, with 5 bonds to Mg", "r²SCAN": 7.54, "r²SCAN+rVV10": 7.62, "PBEsol": 7.53, "RPBE": 6.74, "HSE06": 7.2}, {"member": "Mg from atom 68, with 6 bonds to F and O", "note": "Its own record lists doubts.", "r²SCAN": 11.32, "r²SCAN+rVV10": 11.46, "PBEsol": 10.79, "RPBE": 9.66, "HSE06": 11.42}, {"member": "Mg from atom 72, with 5 bonds to F and O", "r²SCAN": 10.87, "r²SCAN+rVV10": 11.01, "PBEsol": 10.32, "RPBE": 9.18, "HSE06": 11.0}, {"member": "MgF from atom 68, with 6 bonds to F, Mg and O", "r²SCAN": 9.16, "r²SCAN+rVV10": 9.34, "PBEsol": 8.71, "RPBE": 7.66, "HSE06": 9.23}, {"member": "MgF₂ from atom 68, with 9 bonds to Mg and O", "note": "Its own record lists doubts.", "r²SCAN": 13.91, "r²SCAN+rVV10": 14.15, "PBEsol": 12.95, "RPBE": 11.6, "HSE06": 13.75}], "agreement": {"margin": 0.1, "all methods": {"on_each_member's_sign": {"agree": 6, "disagree": 0}, "on_each_pair's_order": {"agree": 15, "disagree": 0}}, "r²SCAN+rVV10 against r²SCAN": {"on_each_member's_sign": {"agree": 6, "disagree": 0}, "on_each_pair's_order": {"agree": 15, "disagree": 0}, "mean_difference": 0.133, "mean_absolute_difference_as_percent_of_the_mean_size": 1.3, "mean_absolute_difference_in_changes_between_members_as_percent_of_their_mean_size": 2.9}, "PBEsol against r²SCAN": {"on_each_member's_sign": {"agree": 6, "disagree": 0}, "on_each_pair's_order": {"agree": 15, "disagree": 0}, "mean_difference": -0.398, "mean_absolute_difference_as_percent_of_the_mean_size": 4.4, "mean_absolute_difference_in_changes_between_members_as_percent_of_their_mean_size": 14.7}, "RPBE against r²SCAN": {"on_each_member's_sign": {"agree": 6, "disagree": 0}, "on_each_pair's_order": {"agree": 15, "disagree": 0}, "mean_difference": -1.39, "mean_absolute_difference_as_percent_of_the_mean_size": 14.0, "mean_absolute_difference_in_changes_between_members_as_percent_of_their_mean_size": 26.0}, "HSE06 against r²SCAN": {"on_each_member's_sign": {"agree": 6, "disagree": 0}, "on_each_pair's_order": {"agree": 15, "disagree": 0}, "mean_difference": -0.0683, "mean_absolute_difference_as_percent_of_the_mean_size": 1.7, "mean_absolute_difference_in_changes_between_members_as_percent_of_their_mean_size": 7.3}}}]}